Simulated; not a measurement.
{"formula": "Sr3W2O9", "space_group": "R-3c", "property": "effective masses", "method": {"name": "r²SCAN without spin–orbit coupling or phonons, as the bare bands' conductivity masses, averaged over each edge's carriers at 300 K", "program": "The DFT code and BoltzTraP2 26.3.1"}, "notes": ["A carrier's mass is the harmonic mean over directions.", "The distance to the next band is the least at one k-point, among the states within 0.1 eV of the edge.", "Spin–orbit coupling on its heavy atoms can change the masses markedly.", "Coordinates of k are in the reciprocal axes of the conventional cell.", "The remaining notes are on the crystal's structure and ground state.", "In a wide-gap oxide of Ti, V, Nb, Ta, Mo or W, the gap in r²SCAN is typically 0 to 15% below the measured edge of absorption, by our tests."], "caution": "Some of these results are doubtful; see the notes after them.", "structure": {"cell": {"a": 9.769, "c": 13.559}, "sites": [["Sr", "18e", 0.3253, 0, 0.25], ["W", "12c", 0, 0, 0.1424], ["O", "18e", 0.8493, 0, 0.25], ["O", "36f", 0.005, 0.1706, 0.4132]], "relaxed_in": "r²SCAN", "starting_structure": "a calculated one from the Materials Project"}, "values": {"electron_mass_mₑ": 4.2, "electron_masses_by_direction_mₑ": {"in the ab plane": 7.7, "along c": 2.2}, "electron_density_of_states_mass_mₑ": 11, "effective_density_of_conduction_states_at_300_K_per_cm3": 9.3e+20, "conduction_bottom_at": "near k = (0.17, 0.3, 0.01)", "distance_to_the_next_conduction_band_eV": 0.0, "hole_mass_mₑ": 3.0, "hole_masses_by_direction_mₑ": {"in the ab plane": 3.1, "along c": 2.8}, "hole_density_of_states_mass_mₑ": 2.8, "effective_density_of_valence_states_at_300_K_per_cm3": 1.2e+20, "valence_top_at": "Γ", "distance_to_the_next_valence_band_eV": 0.2}, "ground_state": {"method": "r²SCAN", "program": "dft", "energy_above_hull_meV_per_atom": 68, "magnetic_order": "none"}, "notes_on_the_results": {"on_the_method": {"known_error": "We have no test on bands as narrow as its electrons', whose masses depend strongly on the functional, and whose real carriers often hop as small polarons, while in our tests the holes' masses of nine semiconductors were 13% off HSE06's."}}, "run_times": {"this_property": ["r²SCAN single point with band energies, 5 runs (28 atoms, 32 k-points): from 10 s (bands at 26 k-points) to 55 s (bands at 320 k-points) on 16 vCPUs (AMD EPYC), summing to 2.7 min.", "r²SCAN single point with band energies, 2 runs (28 atoms, 32 k-points): 11 s (bands at 1 k-point) and 25 s (bands at 12 k-points) on 4 vCPUs (AMD EPYC).", "BoltzTraP2, band interpolation and Boltzmann transport (28 atoms, 12 bands, 321 irreducible k-points): 15 s on 4 vCPUs (Intel Xeon).", "Together these used 47 vCPU-minutes."]}}